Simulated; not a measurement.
{"film": "Mo", "face": "Mo(110)", "precursor": "Mo(CO)6", "co_reactants": ["H2"], "about": "A calculated cycle of thermal atomic layer deposition (ALD), in growth on one face of the film itself, so it says nothing of nucleation on another material. Its values are calculated, and use a measurement only where they say so. The precursor and the process may never have been tried, and volatility wasn't calculated. * marks an adsorbed species, (g) a gas and (s) a solid. Formulas show which atoms are joined, and no multiple bonds.", "caveat": "In rev-vdW-DF2's tests of this slab with Cl, CO and an adatom, a finer k-mesh than the energies' moved an energy of adsorption by up to 0.03 eV (1.5%), a wider cell (where the site was the same) by 0.02 eV (0.8%), and more held layers by 0.02 eV (0.9%), where the percentages are of those energies' mean size.", "series": ["Thermal ALD on Mo(110) with H2, in which the metal's precursor changes", "Thermal ALD on Mo(110) from Mo(CO)6, in which the co-reactant changes", "Thermal ALD from Mo(CO)6 and H2, in which the film or its face changes"], "conditions": "Mo(CO)6 at 10 Pa for 2 s, then H2 at 100 Pa for 10 s, each followed by 5 s in vacuum.", "method": {"slab": "The slab was cut from the crystal at rev-vdW-DF2's lattice (a = 3.149 Å), and is 6.7 Å thick, with its lowest 50% of atoms held.", "dft": "Plane-wave PAW DFT in our DFT code. Each adsorbed fragment and each step was calculated alone on a slab about 11 to 14 Å wide. Learned potentials proposed poses and paths, and rev-vdW-DF2 gave the structures and the adsorbates' harmonic vibrations. r²SCAN+rVV10, optB88-vdW and RPBE are single points on those. optB88-vdW is close kin to rev-vdW-DF2, so their agreement shows little. RPBE has no dispersion, and can leave a molecule unbound on those structures, which acts as a false barrier to its landing, so its kinetics means little for bulky precursors.", "network": "The steps were listed by rule: the loss of each ligand, the scissions of small fragments, chosen transfers of H and of ligands, and the ways to volatile products. A step outside that list may be faster. A metal complex or silane that any of our cycles doses is taken only in the pose in which it lands, even where a step makes it on the face. Some have a form that is lower by 0.2 to about 2 eV, so such a step can be far too slow. No step here joins C* to C2*, which can matter. ", "rates": "Harmonic transition-state theory, on the adsorbates' own modes less a saddle's lowest, with those under 50 cm⁻¹ raised to that, and ideal gases with their full entropy. There's no tunnelling, and equivalent paths count once. Diffusion and a molecule's landing in its adsorbed state are assumed to have no barrier. An atom joins or leaves a solid, with no barrier, as a bare adatom. On a flat face a lone one usually lies well above the solid, so the last ligand may leave more easily at a real step or island. A metal atom can also do so with one of the face's O, as at a kink, and in a further run with one halogen. Either can give etching, which may or may not be real. Where DFT's layers of a compound film's own elements, or of Al or Zn, gather into islands, atoms also pass straight between those and the solids, which can speed etching as well as growth, though a step's values are a lone adatom's. Other atoms first have to leave theirs.", "simulation": "Our own mean-field rate equations, with 15 sites a nm² and nothing fitted to measurements, ran from the clean face for up to 100 cycles. Residues can go on building up for thousands, so even a growth that isn't marked as still changing may later fall, or stop. By-products never return, one with a metal, Si or B but no C or H leaves no faster than its vapour pressure in that functional allows (where it isn't also a reactant, and the calculated solids and 100 Pa of O2 can make it up; RPBE's is often many powers of ten above the others', and can give false etching), and the face keeps its structure. In a cycle, residues stay on top and block the face, and a solid that their chemical potentials favour is only noted. The precursor was also run by itself, on the steps that all its cycles on this face share, and once more with its metal's carbides, nitrides, oxides and phosphides free to grow and one atomic layer of the film within reach. Any carbon of its own can also become graphite, with no barrier, in a third such run, and in no other. In those three its own O, and its N except on a nitride, are crowded as its other fragments are. No other solid has a surface of its own, so the model can miss the growth of an oxide that ends a real window. The cycles ended sooner only where they repeated exactly, or were very slow to integrate. Any others are marked as still changing if their deposit varied by over 5% plus 0.005 atoms a nm² in the last 30, unless they swing. A swing's mean can depend on the time steps. Bare foreign adatoms that are under 1e-20 a site name no solid, unless the face also holds islands of them, or bare carbon chains.", "crowding": "A fragment's binding weakens as in DFT's layers of it, or of one with the same two or more atoms other than H, and steeply beyond the densest, which a small cell can make too sharp for a large ligand. Any other, and NH3, is raised by the layer's spreading pressure times its van der Waals footprint, and if it's volatile by at most its binding. Any attraction in DFT's layers is left out, unless single atoms gather into islands. A gas with a calculated vapour pressure counts as volatile above 1e-4 Pa, a sharp switch that can itself start or stop the growth. Only this cycle's own layers lend their curves, so another cycle on this face may crowd the same fragment differently. A molecule that may lie on top of the layer takes almost no room, so one that evaporates slowly can pile up past a layer. A metal complex's saddle is raised as its reactants are, and any other by the mean of its two sides. There are no hydrogen bonds between unlike species, so NH3 and H2O are hindered too much. In 5678 of our rev-vdW-DF2 calculations of a fragment or a saddle in a layer of another, made after this rule was chosen, the mean rise was 0.52 eV, and 0.80 eV by this rule, whose mean error was 0.50 eV (77% of the rises' mean size). 40% of those layers were of O, CO, Cl or F, and 75% on pure metals. A full layer can jam, since a step's products need their whole size in it, which can give a false lack of growth. Growth can be very sensitive to those sizes: making one residue 7% smaller cut one cycle's a hundredfold, and giving fragments that differ only in H their own sizes, in place of one, moved some onsets by over 200 K, in several functionals alike. The model also assumes that H crowds only H, that bare metal atoms crowd only each other, that a co-reactant's own O, N, halogen, Si, B, Al or Zn species crowd only each other (but for O beside a halide or oxide precursor), and that all the rest crowd each other. In DFT's layers those groups do crowd each other. The assumption stands in for a real layer's defects and for reactions on top of it, so the groups' amounts can add up to more than a real face holds. One further run has a single group."}, "checks_against_measurements": ["This model missed our pass mark against published processes (70% of each outcome right, and temperatures within 50 K, better than guessing their median and 75% in order). So did an earlier version, whose cases guided its changes. It ran at its own doses, on flat faces, and is fitted to no case, but wasn't built blind to any. Growth counted, self-limited or not, at any temperature that the paper tried, unless one foreign solid stayed favoured. The figures are rev-vdW-DF2's. Its new cases are too few for a pass. Of 6 processes that grew the metal, it grew it in 3, but all of those are just old cases with one more dose. In 6 that grew an oxide or a nitride, it grew no metal, but nothing else either. For 7 precursors, its temperatures of decomposition were a mean 219 K from the published ones (42% of the absolute temperature; +162 K with its sign), or 120 K (23%; +40 K) if their carbon can become graphite, against 85 K for guessing their median. Many of the published ones are only upper bounds, and one is disputed. On the old cases, which are no test of the changes, it grew the metal in 19 of the 24 that did (RPBE in 4, and rev-vdW-DF2 in 2 if every adsorbate crowds every other), and wrongly in 3 of the 11 that didn't. It was off by 78 K (16%; +58 K) in 18 lowest reported temperatures of growth, against 47 K for guessing, and by 267 K (50%; +255 K) in 8 of decomposition, or 126 K (24%; +37 K) with graphite, against 86 K. Temperatures outside 50 to 650 °C count as those ends, and without graphite 9 of the 15 precursors didn't decompose below 650 °C. Most of the processes that grew the metal burn the ligands of Ru, Rh or Ir, and none confirms the model's growth from a chloride, or of a silicide or an aluminide.", "Against the tabulated enthalpies of 26 whole reactions of 12 precursors (halides, carbonyls and RuO₄), for each molecule of precursor, the mean absolute error was 1.57 eV (47% of the mean size) in rev-vdW-DF2, 1.59 (47%) in r²SCAN+rVV10, 1.94 (57%) in optB88-vdW and 1.76 (52%) in RPBE. Every one was too far uphill in every method, so the methods' spread doesn't show this error. VASP repeated three of them in all but RPBE, and was a further 0.05 to 0.36 eV uphill (2% to 13% of the error). In rev-vdW-DF2, 93 differences between them of over 0.3 eV (5.1 on average) were 15% off, and 95% had the right sign. So rev-vdW-DF2 missed our pass mark (0.5 eV and 15%). For 3 that burn two precursors' ligands, the mean absolute error was 5.53 eV (8.9% of the mean size) in rev-vdW-DF2, 4.46 (7.1%) in r²SCAN+rVV10, 5.67 (9.1%) in optB88-vdW and 4.88 (7.8%) in RPBE. So rev-vdW-DF2 missed our pass mark (the same).", "Against 15 barriers of small molecules on Ru, Rh, Ir and NiAl, derived from measurements (three are those of functionals that match molecular beams, one of them RPBE), the mean absolute error was 0.41 eV (46% of the mean size) in rev-vdW-DF2, 0.50 (55%) in r²SCAN+rVV10, 0.35 (39%) in optB88-vdW and 0.16 (18%) in RPBE. On average rev-vdW-DF2 put the 7 from the gas 0.56 eV (77%) too low, the 5 splittings on the surface 0.29 eV (31%) too low and the 3 recombinations 0.28 eV (22%) too high. In rev-vdW-DF2, 29 differences between them of over 0.2 eV (0.87 on average) were 58% off, and 86% had the right sign. So rev-vdW-DF2 missed our pass mark (0.2 eV and 25%, with differences under 50% off and 85% right in sign). RPBE met it. Trends between faces are barely tested. No measured case had a halogen, a precursor or a large ligand, or was on Mo or a silicide.", "Against 9 binding energies of H, O and small molecules on Ru, Rh and Ir, derived from measurements, the mean absolute error was 0.33 eV (29% of the mean size) in rev-vdW-DF2, 0.49 (43%) in r²SCAN+rVV10, 0.33 (29%) in optB88-vdW and 0.29 (25%) in RPBE. In rev-vdW-DF2, all of them were too strong. RPBE's error is mostly that of NH₃ and two alkanes, which it binds too weakly or not at all. In rev-vdW-DF2, 7 differences between them of over 0.2 eV (0.61 on average) were 25% off, and 100% had the right sign. So rev-vdW-DF2 missed our pass mark (0.2 eV and 25%, with differences under 50% off and 85% right in sign). Trends between faces are barely tested. No measured case had a halogen, a precursor or a large ligand, or was on Mo or a compound."], "this_network": {"fragments": 39, "steps": {"with a saddle": 58, "with an estimated top": 2}, "layers": 10}, "how_steps_are_given": "Each functional's list is the reaction energy and the barrier (electronic, in eV), and log10 of the rate constant per second at 200, 300 and 400 °C. All are for the bare face, and count from reactants that lie apart, so crowding changes them. A rate is the constant times each reactant's coverage, and a landing's is for one site at its dose's pressure. The bonds and the prefactor are rev-vdW-DF2's, and the prefactor goes with the electronic barrier at 300 °C. The lists of fastest steps rank only scissions, chosen transfers and desorption, and not additions or most other reverse steps, which may be faster.", "cycle": {"simulation": "rev-vdW-DF2's at 150 °C", "outcome": "unlimited growth, with solid C favoured", "its last cycle's balance for each Mo atom, to two figures, without traces but with side reactions, which an endless supply of gas can make huge": "Mo(CO)6(g) → Mo(s) + 6 CO(g)", "route": "One closed route along that cycle's net flows, for one unit of Mo. Others run beside it, so its net reaction needn't be the balance. On balance this route takes up no H2.", "net": {"reaction": "Mo(CO)6(g) → Mo(s) + 6 CO(g)", "electronic energy, and free energy at 200, 300 and 400 °C with each gas at 1 bar, in eV": {"rev-vdW-DF2": [5.08, 1.32, 0.61, -0.1], "r²SCAN+rVV10": [5.26, 1.5, 0.79, 0.09], "optB88-vdW": [5.06, 1.31, 0.59, -0.11], "RPBE": [4.55, 0.79, 0.07, -0.63]}, "agreement": "The functionals agree on the sign at 300 °C, where they differ by up to 0.72 eV, or 140% of its mean size.", "by_other_methods": {"about": "Enthalpy at 298 K, partly from measurement. The gases and the solid's free atoms are in each method, in Gaussians, with rev-vdW-DF2's vibrations. The atoms condense by their elements' measured enthalpies of sublimation (CRC Handbook, 2000), and a compound forms from its elements in rev-vdW-DF2. It has no spin–orbit coupling, whose lowering of a heavy atom would put deposition further downhill. No rate or simulation uses it. Against the tabulated enthalpies of 12 reductions of gaseous halides and oxides by H₂, the mean absolute error was 0.46 eV (20% of the mean size) in ωB97M-V, 0.55 (23%) in ωB97M(2) and 0.35 (15%) in CCSD(T). So ωB97M-V missed our pass mark (0.5 eV and 15%). On the 26 reactions by which the slabs' methods were checked, the mean absolute error was 0.72 eV (21% of the mean size) in ωB97M-V, 0.85 (25%) in ωB97M(2) and 0.32 (9.4%) in CCSD(T). On the 3 that burn ligands, the mean absolute error was 1.68 eV (2.7% of the mean size) in ωB97M-V, 1.68 (2.7%) in ωB97M(2) and 0.32 (2.1%) in CCSD(T) (on the 1 that gave a value). No scored case had Rh or Ir.", "enthalpy_at_25_°C_eV": {"CCSD(T)": 2.57, "ωB97M-V": 2.15, "ωB97M(2)": 3.05}}}, "doses": [{"dose": "Mo(CO)6", "sum": "Mo(CO)6(g) → Mo(s) + 6 CO(g)", "steps": [{"step": "Mo(CO)6(g) → Mo(CO)6*", "rev-vdW-DF2": [-4.69, 0.0, 3.7, 3.7, 3.6], "r²SCAN+rVV10": [-5.26, 0.0, 3.7, 3.7, 3.6], "optB88-vdW": [-4.4, 0.0, 3.7, 3.7, 3.6], "RPBE": [-2.05, 0.0, 3.7, 3.7, 3.6]}, {"step": "Mo(CO)6* → Mo(CO)5* + CO*", "rev-vdW-DF2": [-1.43, 0.08, 11.8, 12.0, 12.1], "r²SCAN+rVV10": [-1.57, 0.11, 11.6, 11.8, 11.9], "optB88-vdW": [-1.34, 0.03, 12.4, 12.5, 12.5], "RPBE": [-1.26, 0.0, 13.0, 13.1, 13.1], "bonds_at_the_saddle": "Mo–C 2.73 Å", "log10_prefactor": 12.7}, {"step": "Mo(CO)5* → Mo(CO)4* + CO*", "rev-vdW-DF2": [-0.79, 0.39, 8.1, 8.9, 9.4], "r²SCAN+rVV10": [-1.03, 0.36, 8.5, 9.2, 9.7], "optB88-vdW": [-0.76, 0.36, 8.4, 9.1, 9.6], "RPBE": [-0.68, 0.33, 8.8, 9.5, 9.9], "bonds_at_the_saddle": "Mo–C 3.11 Å", "log10_prefactor": 12.3}, {"step": "Mo(CO)4* → Mo(CO)3* + CO*", "rev-vdW-DF2": [0.22, 0.37, 8.9, 9.6, 10.1], "r²SCAN+rVV10": [0.22, 0.4, 8.6, 9.3, 9.9], "optB88-vdW": [0.22, 0.32, 9.4, 10.0, 10.5], "RPBE": [0.12, 0.19, 10.8, 11.2, 11.4], "bonds_at_the_saddle": "Mo–C 3.47 Å", "log10_prefactor": 12.9}, {"step": "Mo(CO)3* → Mo(CO)2* + CO*", "rev-vdW-DF2": [0.35, 0.42, 8.8, 9.6, 10.2], "r²SCAN+rVV10": [0.37, 0.45, 8.4, 9.3, 9.9], "optB88-vdW": [0.32, 0.38, 9.2, 9.9, 10.4], "RPBE": [0.21, 0.29, 10.2, 10.7, 11.1], "bonds_at_the_saddle": "Mo–C 2.82 Å", "log10_prefactor": 13.3}, {"step": "Mo(CO)2* → Mo(CO)* + CO*", "rev-vdW-DF2": [0.5, 0.5, 8.6, 9.3, 9.9], "r²SCAN+rVV10": [0.55, 0.55, 8.2, 9.3, 9.9], "optB88-vdW": [0.44, 0.44, 9.0, 9.7, 10.2], "RPBE": [0.39, 0.39, 8.8, 9.6, 10.1], "bonds_at_the_saddle": "Mo–C 3.05 Å", "log10_prefactor": 13.7}, {"step": "Mo(CO)* → Mo* + CO*", "rev-vdW-DF2": [0.2, 0.2, 11.1, 11.5, 11.8], "r²SCAN+rVV10": [0.17, 0.2, 10.9, 11.4, 11.7], "optB88-vdW": [0.16, 0.16, 11.9, 12.1, 12.3], "RPBE": [0.12, 0.12, 12.6, 12.9, 13.1], "bonds_at_the_saddle": "Mo–C 2.77 Å", "log10_prefactor": 13.3}, {"step": "CO* → CO(g)", "times": "6", "rev-vdW-DF2": [1.97, 1.97, -4.7, -1.1, 1.4], "r²SCAN+rVV10": [2.17, 2.17, -6.7, -2.8, -0.1], "optB88-vdW": [1.91, 1.91, -4.0, -0.5, 1.8], "RPBE": [1.45, 1.45, 0.9, 3.5, 5.3], "log10_prefactor": 16.2}, {"step": "Mo* → Mo(s)", "reaction_energy_eV": {"rev-vdW-DF2": -1.12, "r²SCAN+rVV10": -1.18, "optB88-vdW": -1.03, "RPBE": -0.99}}]}]}, "competing_reactions": {"fastest_steps_of_each_reactant_and_ligand": {"Mo(CO)6*": [{"step": "Mo(CO)6* → Mo(CO)5* + CO*", "values": "as above"}, {"step": "Mo(CO)6* → Mo(CO)6(g)", "rev-vdW-DF2": [4.69, 4.69, -30.9, -22.1, -16.0], "r²SCAN+rVV10": [5.26, 5.26, -37.0, -27.2, -20.3], "optB88-vdW": [4.4, 4.4, -27.9, -19.6, -13.8], "RPBE": [2.05, 2.05, -2.9, 1.0, 3.8], "log10_prefactor": 19.1}], "H2*": [{"step": "H2* → 2 H*", "rev-vdW-DF2": [-1.01, 0.07, 12.9, 12.9, 13.0], "r²SCAN+rVV10": [-1.13, 0.05, 13.0, 13.1, 13.1], "optB88-vdW": [-0.99, 0.09, 12.7, 12.8, 12.8], "RPBE": [-0.95, 0.07, 12.9, 12.9, 12.9], "bonds_at_the_saddle": "H–H 1.02 Å", "log10_prefactor": 13.5}, {"step": "H2* → H2(g)", "rev-vdW-DF2": [0.4, 0.4, 10.5, 11.1, 11.6], "r²SCAN+rVV10": [0.49, 0.49, 9.5, 10.3, 10.9], "optB88-vdW": [0.35, 0.35, 11.0, 11.6, 11.9], "RPBE": [0.21, 0.21, 12.6, 12.8, 13.0], "log10_prefactor": 14.7}], "CO*": [{"step": "CO* → C* + O*", "rev-vdW-DF2": [-1.73, 0.83, 3.9, 5.4, 6.4], "r²SCAN+rVV10": [-1.88, 0.9, 3.1, 4.7, 5.8], "optB88-vdW": [-1.71, 0.82, 4.0, 5.4, 6.4], "RPBE": [-1.4, 1.03, 1.8, 3.6, 4.9], "bonds_at_the_saddle": "C–O 1.88 Å", "log10_prefactor": 12.7}, {"step": "CO* → CO(g)", "values": "as above"}]}, "the_precursor_alone": {"about": "One dose and purge of the precursor on the clean face at 400 °C, in rev-vdW-DF2's simulation.", "gases_given_off_less_taken_up_per_nm2": {"CO(g)": 100000, "Mo(CO)6(g)": -17000, "CO2(g)": 0.017}, "left_on_each_nm2": {"O*": 7.1, "C2*": 3.3, "C*": 0.6}, "one_of_its_routes": "Mo(CO)6(g) → Mo(s) + 6 CO(g)", "steps": [{"step": "Mo(CO)6(g) → Mo(CO)6*", "values": "as above"}, {"step": "Mo(CO)6* → Mo(CO)5* + CO*", "values": "as above"}, {"step": "Mo(CO)5* → Mo(CO)4* + CO*", "values": "as above"}, {"step": "Mo(CO)4* → Mo(CO)3* + CO*", "values": "as above"}, {"step": "Mo(CO)3* → Mo(CO)2* + CO*", "values": "as above"}, {"step": "Mo(CO)2* → Mo(CO)* + CO*", "values": "as above"}, {"step": "Mo(CO)* → Mo* + CO*", "values": "as above"}, {"step": "CO* → CO(g)", "times": "6", "values": "as above"}, {"step": "Mo* → Mo(s)", "values": "as above"}]}, "by_thermodynamics": {"about": "Each reactant's most favourable overall reaction by itself or with the film, whatever its rate, among the calculated solids and this network's gases, by rev-vdW-DF2's free energy at 300 °C.", "Mo(CO)6": {"reaction": "14 Mo(s) + Mo(CO)6(g) → 6 Mo2C(s) + 3 MoO2(s)", "electronic energy, and free energy at 200, 300 and 400 °C with each gas at 1 bar, in eV": {"rev-vdW-DF2": [-12.88, -11.18, -10.78, -10.4], "r²SCAN+rVV10": [-13.41, -11.72, -11.31, -10.93], "optB88-vdW": [-13.02, -11.33, -10.93, -10.54], "RPBE": [-7.84, -6.15, -5.75, -5.36]}, "agreement": "The functionals agree on the sign at 300 °C, where they differ by up to 5.56 eV, or 57% of its mean size."}, "H2": "none"}, "decomposition_in_the_gas": {"method": "Single points in Gaussian bases in our DFT code, on PBE0-D3(BJ) structures, for the single steps that a search with the learned potential OrbMol-v2 found likeliest. Saddles have transition-state theory's rates, and bonds that break without one a ceiling, from rejoining at every collision. The rates are for 10 Pa of the vapour in 100 Pa of N2, and are forward ones alone, so less is lost where the products rejoin. Surfaces, chains and routes of several steps aren't counted, and can be far faster. Against 5 measured rates of silanes' and aluminium alkyls' eliminations at high pressure, the rates were off by a mean factor of 18.1 in ωB97M-V, 19.8 in PBE0-D3(BJ) and 86.0 in r²SCAN-D4. As free-energy barriers, in ωB97M-V, 8 differences between them of over 0.2 eV (0.68 on average) were 29% off, and 100% had the right sign. So ωB97M-V missed our pass mark (tenfold, with differences under 50% off and 85% right in sign). No transition metal's rate was checked, nor the slowing at low pressure. These rates aren't in the simulation.", "Mo(CO)6": {"fastest_at_400_°C": "Mo(CO)6 → Mo(CO)5 + CO", "log10 of a ceiling on the calculated channels' forward rate per second at 200, 300 and 400 °C": {"ωB97M-V": [1.6, 4.4, 5.6], "PBE0-D3(BJ)": [0.0, 3.2, 5.1], "r²SCAN-D4": [0.0, 3.2, 5.1], "ωB97M(2)": [0.3, 3.5, 5.2], "CCSD(T)": [1.2, 4.1, 5.5]}}, "H2": {"fastest_at_400_°C": "H2 → 2 H", "log10 of a ceiling on the calculated channels' forward rate per second at 200, 300 and 400 °C": {"ωB97M-V": [-39.8, -31.6, -25.8], "PBE0-D3(BJ)": [-38.0, -30.1, -24.5], "r²SCAN-D4": [-39.4, -31.3, -25.6], "ωB97M(2)": [-39.8, -31.6, -25.8], "CCSD(T)": [-40.2, -31.9, -26.1]}}}}, "simulated_growth": {"about": "Simulated every 25 °C. Growth is the metal's atoms a nm² in the last cycle, and counts from 0.15. It's unlimited, as in chemical vapour deposition, if it's over 30 or if a dose of the precursor by itself still deposits over a quarter as much after 200 to 1,900 s of it, on the shared steps, which lack any traps or routes that this cycle's add. That deposit may then still be changing, by tenfold or more. What one reactant deposits otherwise is named at about that share, and etching is a net loss of the metal. Such rates assume an endless supply of gas. Self-limited growth needn't be saturated, since the cycle may clear the residues that stop a reactant by itself. A window is where growth is self-limited, the metal's share of the deposit is within 9 at.% of the film's, the precursor doesn't go on depositing with its residues, and no foreign solid is named. One is named only if it's favoured at the end of every dose (in unlimited growth, of the precursor's), among the elements and the incomplete set of compounds, nearly all binary, that were calculated. The face also has to hold over one atom a nm² of each of its foreign elements, even if only in whole ligands, so a solid may be favoured within a window too. Of several, the one that gains most for each of its atoms is named, though another may be more stable. All four functionals put every checked deposition from a halide, a carbonyl or RuO4 too far uphill, by about half of its enthalpy's mean size, so a lack of growth, or etching, may be false even where they agree.", "doubt": "The precursor's carbon has no sink in the model's main runs, so any that stays shuts the face, and limits the growth by assumption. A lack of deposition by the precursor alone, or a window's upper end, is therefore no sign that it's stable. In the other limit, if its carbon can also become graphite with no barrier, which may be too easy, the precursor alone first goes on depositing at 125 °C in rev-vdW-DF2. Only bare C atoms and chains become graphite, so any other fragments can jam the face, and delay that by over 100 K.", "rev-vdW-DF2": {"°C": [100, 150, 200, 250, 300, 350, 400], "Mo in a cycle": [0.047, 0.51, 45, 860, 6900, 6900, 3800], "Mo from the precursor alone, with no sink for its carbon": [0.036, 1.8, 47, 840, 240, 1100, 2200], "the same if its residues can form solids": [0.04, 1.9, 55, 1000, 10000, 270, 140], "Mo from the precursor alone, if its residues can form solids, and its carbon graphite, with no barrier": [0.04, 1.9, 55, 1000, 10000, 270, 140], "still_changing_in_the_last_cycle": "125, 300 and 550 to 625 °C", "earlier_cycles_that_did_grow_where_the_last_doesn't,_if_ten_or_more": {"125 °C": 97}, "C left in broken ligands by its first dose": [0, 0.16, 3.0, 4.6, 4.6, 4.5, 7.1], "at_125_°C_where_the_cycles_give_no_growth": {"left_on_each_nm2": {"H*": 12, "O*": 6.5, "C2*": 3.2, "Mo(CO)4*": 0.19}, "most_limiting_step": "CO* → CO(g), in the dose and purge of Mo(CO)6. Its barrier on the bare face is 1.97 eV. Made ten times faster both ways, it raises the growth a few cycles later from 0.14 to 0.59, the most of 5 tried that pile up no residue. Over the last 20 of 200 more cycles the mean growth is 0.16 with that haste, and 0.039 without."}}, "r²SCAN+rVV10": {"°C": [100, 150, 200, 250, 300, 350, 400], "Mo in a cycle": [0, 0.011, 1.0, 58, 960, 6300, 7100], "Mo from the precursor alone, with no sink for its carbon": [0, 0.18, 5.0, 79, 850, 210, 1100], "the same if its residues can form solids": [0, 0.18, 5.0, 94, 1300, 9800, 1600], "Mo from the precursor alone, if its residues can form solids, and its carbon graphite, with no barrier": [0, 0.18, 5.0, 94, 1300, 9800, 1600], "still_changing_in_the_last_cycle": "225, 275, 350 to 400 and 625 to 650 °C", "earlier_cycles_that_did_grow_where_the_last_doesn't,_if_ten_or_more": {"150 °C": 20, "175 °C": 14}, "C left in broken ligands by its first dose": [0, 0.096, 0.3, 2.7, 4.6, 4.5, 4.4], "at_175_°C_where_the_cycles_give_no_growth": {"left_on_each_nm2": {"H*": 13, "O*": 7.1, "C2*": 3.5}, "most_limiting_step": "CO* → CO(g), in the dose and purge of Mo(CO)6. Its barrier on the bare face is 2.17 eV. Made ten times faster both ways, it raises the growth a few cycles later from 0.096 to 0.29, the most of 5 tried that pile up no residue. Over the last 20 of 200 more cycles the mean growth is 0.38 with that haste, and 0.096 without."}}, "optB88-vdW": {"°C": [100, 150, 200, 250, 300, 350, 400], "Mo in a cycle": [0.1, 4.4, 170, 2800, 9300, 5600, 5000], "Mo from the precursor alone, with no sink for its carbon": [0.1, 6.4, 170, 2700, 240, 1300, 2600], "Mo from the precursor alone, if its residues can form solids, and its carbon graphite, with no barrier": [0.1, 6.8, 180, 3000, 100, 32, 11], "still_changing_in_the_last_cycle": "125 and 550 to 625 °C", "C left in broken ligands by its first dose": [0, 0.42, 4.6, 4.6, 4.5, 7.0, 7.1], "at_100_°C_where_the_cycles_give_no_growth": {"left_on_each_nm2": {"H*": 12, "O*": 2.2, "Mo(CO)4*": 1.5, "C2*": 1.0}, "most_limiting_step": "CO* → CO(g), in the dose and purge of Mo(CO)6. Its barrier on the bare face is 1.91 eV. Made ten times faster both ways, it raises the growth a few cycles later from 0.1 to 0.47, the most of 7 tried that pile up no residue. Over the last 20 of 200 more cycles the mean growth is 0.41 with that haste, and 0.09 without."}}, "RPBE": {"°C": [100, 150, 200, 250, 300, 350, 400], "Mo in a cycle": [84, 1900, 2800, 750, 380, 230, 250], "Mo from the precursor alone, with no sink for its carbon": [84, 1900, 130, 87, 83, 51, 91], "Mo from the precursor alone, if its residues can form solids, and its carbon graphite, with no barrier": [88, 1900, 140, 45, 22, 12, 7.6], "still_changing_in_the_last_cycle": "200 to 375 °C", "C left in broken ligands by its first dose": [0.14, 2.7, 2.3, 3.9, 3.9, 3.6, 3.5]}, "rev-vdW-DF2, if every adsorbate crowds every other": {"50 to 100 °C": "no growth of Mo, with solid MoC favoured", "125 to 250 °C": "unlimited growth, with solid C favoured", "275 to 300 °C": "unlimited growth, with solid C favoured; the precursor by itself deposits more if its residues can form Mo2C", "325 to 650 °C": "unlimited growth, with solid C favoured"}}, "one_simulated_cycle": {"about": "Cycle 100 of rev-vdW-DF2's simulation at 150 °C, on each nm². Only the largest amounts are given.", "doses": [{"dose": "Mo(CO)6", "gases_given_off_less_taken_up": {"CO(g)": 3.1, "H2(g)": 1.1, "Mo(CO)6(g)": -0.51}, "left_after_its_purge": {"O*": 7.1, "H*": 5.6, "C2*": 3.5}}, {"dose": "H2", "gases_given_off_less_taken_up": {"H2(g)": -1.1}, "left_after_its_purge": {"H*": 7.8, "O*": 7.1, "C2*": 3.5}}]}, "simulated_window_up_to_400_°C": {"rev-vdW-DF2": "none", "r²SCAN+rVV10": "none", "optB88-vdW": "none", "RPBE": "none", "agreement": "No functional has one.", "rev-vdW-DF2, if every adsorbate crowds every other": "none"}}